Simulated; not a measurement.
{"formula": "MoSeS", "space_group": "P-6m2", "property": "quasiparticle band gap", "method": {"name": "G₀W₀ from r²SCAN, without phonons or spin–orbit coupling, but for the values that name the coupling", "program": "dft", "known_error": "In our tests on nine chalcogenides, nitrides and silicides of early transition metals, G₀W₀ from r²SCAN missed the measured gap by 0.15 eV on average, and was usually too wide."}, "notes": ["For the gap with spin–orbit coupling, each band edge is moved as the coupling moves it in r²SCAN.", "The DFT code gives the quasiparticle levels, and our own scripts extrapolate them in plane waves and k-points and interpolate them onto a denser mesh of k-points."], "values": {"band_gap_eV": 0.96, "gap_type": "indirect", "valence_top_at": "Γ", "conduction_bottom_at": "K", "least_direct_gap_eV": 1.11, "least_direct_gap_at": "K", "numerical_error_eV": 0.07, "quasiparticle_weight_at_valence_top": 0.74, "quasiparticle_weight_at_conduction_bottom": 0.74, "gap_between_the_same_states_in_r²SCAN_eV": 0.65, "gap_between_the_same_states_with_bare_exchange_eV": 5.3, "band_gap_with_spin_orbit_eV": 0.95, "least_direct_gap_with_spin_orbit_eV": 1.02}, "measured": ["Measured on MoSSe (P3m1): optical gap 1.68 eV (film, 1 layer, photoluminescence).", "Measured on MoSSe (Janus 1H monolayer, P3m1): optical gap 1.75 eV (monolayer, 77 K, photoluminescence)."], "structure": {"cell": {"a": 3.237, "c": 12.766}, "sites": [["Mo", "1a", 0, 0, 0], ["Mo", "1d", "1/3", "2/3", 0.5], ["Se", "2g", 0, 0, 0.3683], ["S", "2h", "1/3", "2/3", 0.1204]], "relaxed_in": "r²SCAN+rVV10", "starting_structure": "a calculated one from the Alexandria database"}, "ground_state": {"method": "r²SCAN+rVV10", "program": "dft", "energy_above_hull_meV_per_atom": 13, "band_gap_eV": 0.65, "magnetic_order": "none"}, "notes_on_the_results": {"notes": ["G₀W₀ starts from r²SCAN without rVV10, whose gap on this structure is 0.65 eV.", "On 192 k-points, with the screening and the empty bands cut off at 100 eV, G₀W₀'s gap is an unconverged 1.04 eV. Extrapolating the mesh, from 98 and 192 points, changes that by −0.05 eV. Extrapolating the basis, by runs with harder PAW files and cutoffs of up to 260 eV on a coarser mesh, and by a remainder that is fitted to higher cutoffs in small cells, changes it by −0.04 eV. An edge lies between the mesh's points, where the correction is interpolated. The numerical error is about ±0.07 eV, mostly from the basis.", "Spin–orbit coupling changes r²SCAN's gap by under 0.02 eV."]}, "run_times": {"this_property": ["G₀W₀@r²SCAN quasiparticle energies with their ground state, 5 runs (6 atoms): from 9 s (9 k-points, 299 bands, 100 eV screening cutoff) to 54 s (9 k-points, 1,139 bands, 260 eV screening cutoff) on 4 vCPUs (AMD EPYC), summing to 2.4 min.", "G₀W₀@r²SCAN quasiparticle energies with their ground state (6 atoms, 192 k-points, 299 bands, 100 eV screening cutoff): 22 s on 16 vCPUs (AMD EPYC).", "r²SCAN+rVV10 single point with band energies, 2 runs (6 atoms, 300 k-points): 8 s (bands at 1 k-point) and 13 s (bands at 33 k-points) on 4 vCPUs (AMD EPYC).", "r²SCAN single point, 2 runs (6 atoms): 5 s (98 k-points) and 7 s (432 k-points) on 4 vCPUs (AMD EPYC).", "r²SCAN single point with band energies, 3 runs (6 atoms, 300 k-points): from 6 s (bands at 13 k-points) to 13 s (bands at 124 k-points) on 4 vCPUs (AMD EPYC), summing to 28 s.", "r²SCAN+SOC single point with band energies (6 atoms, 243 k-points, with a search for the band edges over many further k-points): 9 s on 16 vCPUs (AMD EPYC).", "Together these used 22 vCPU-minutes."]}}